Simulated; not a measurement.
{"formula": "Cr5MnSi2", "space_group": "P-4m2", "property": "relaxed structure and formation energy", "method": {"name": "r²SCAN", "program": "dft", "known_error": "On magnetic metals in our tests, it missed measured formation enthalpies by 0.08 eV per atom and volumes by 2% on average. Its competing phases and elements may have used any of our builds. Put on one zero, their energies agreed within 0.13 meV per atom in nine of ten, but about one magnetic run in fifty ended in another state."}, "notes": ["A learned potential took the relaxation's first steps, and DFT finished it. No distortion of lower symmetry was looked for, except any that an order of spins or orbitals brings, so the crystal may be unstable against one.", "The hull is built from a list of measured and predicted phases of these elements, in the same method. Most of those were relaxed by a learned potential and then loosely by DFT, which in a few left the potential's cell as it was.", "In our tests the cohesive energies of 22 transition metals missed by 0.4 eV per atom on average, and a compound carries its elements' errors in proportion.", "The states at the Fermi level are averaged over about 0.1 eV.", "A label such as Cr1 counts that element's sites, in the structure's order.", "Our list of phases has no other structure of this formula, so none was compared.", "r²SCAN puts the magnetic metals Cr, Fe and Co too low in energy beside many of their compounds, so one that has been made can seem unstable, most of all where that element is among its competing phases. In our tests, the formation energies of CoSb, Co₂P, Zr₂Co, HfCo₂, FeGe, FeSi and Cr₃Si lay about 0.1 to 0.2 eV per atom above measured ones, but those of Pt's alloys with Cr or Fe (CrPt₃, FePt, FePt₃ and Fe₃Pt) lay about as far below.", "r²SCAN can give a metal moments that are too large, or that the real one lacks, and can choose the wrong order."], "caution": "Some of these results are doubtful; see the notes after them.", "structure": {"cell": {"a": 4.516, "c": 4.537}, "sites": [["Cr", "1a", 0, 0, 0], ["Cr", "4k", 0.2489, 0.5, 0.2476], ["Mn", "1d", 0, 0, 0.5], ["Si", "2g", 0, 0.5, 0.7473]], "relaxed_in": "r²SCAN", "before_relaxation": {"source": "a guess, made by putting other elements into another crystal's structure, and relaxing or resizing it with learned potentials", "space_group": "P-4m2", "cell": {"a": 4.462, "c": 4.47}, "sites": [["Cr", "1a", 0, 0, 0], ["Cr", "4k", 0.2494, 0.5, 0.2493], ["Mn", "1d", 0, 0, 0.5], ["Si", "2g", 0, 0.5, 0.747]]}}, "values": {"formation_energy_eV_per_atom": -0.147, "energy_above_hull_meV_per_atom": 41, "cohesive_energy_eV_per_atom": 3.9, "band_gap_eV": 0.0, "states_at_fermi_level_per_eV_per_atom": 0.64, "unenhanced_sommerfeld_coefficient_mJ_per_K2_per_mol_of_atoms": 1.5, "density_g_per_cm3": 6.66, "volume_Å3_per_atom": 11.57, "magnetic_order": "ferrimagnetic", "kind_of_order_is_decided_in_this_method": true, "net_moment_μB_per_formula_unit": 0.59, "dimensions_of_bonding": 3, "is_polar": false, "nearest_neighbours_Å": {"Cr–Cr": 2.25, "Cr–Mn": 2.27, "Mn–Si": 2.52}, "neighbours": {"Cr1": "2 Mn at 2.27 Å (180° apart), 4 Si at 2.53 Å and 8 Cr at 2.76 Å", "Cr2": "8 Cr (2 at 2.25 to 2.27 and 6 at 2.76 to 2.80 Å), 4 Si at 2.53 Å and 2 Mn at 2.77 Å", "Mn": "10 Cr (2 at 2.27 and 8 at 2.77 Å) and 4 Si at 2.52 Å", "Si": "2 Mn at 2.52 Å and 10 Cr at 2.53 Å [icosahedron]"}, "shortest_distances_of_other_pairs_Å": {"Si–Si": 3.9}, "lowest_mixture_of_other_formulas": [{"formula": "Cr3Si", "space_group": "Pm-3n", "share_of_atoms": 0.7, "formation_energy_eV_per_atom": -0.161, "structure_is_from": "the Materials Project"}, {"formula": "Mn5Si3", "space_group": "P6_3/mcm", "share_of_atoms": 0.2, "formation_energy_eV_per_atom": -0.378, "structure_is_from": "the Materials Project"}, {"formula": "Cr", "share_of_atoms": 0.1}], "energy_above_that_mixture_meV_per_atom": 41}, "notes_on_the_results": {"notes": ["The formation energy is relative to antiferromagnetic bcc Cr, antiferromagnetic δ-Mn (lower in r²SCAN than its usual form) and diamond Si.", "The relaxed crystal is itself among the listed phases, one built by analogy with a form of VCr₅Si₂.", "In its magnetic order, a distortion strains the crystal by up to 0.2% and shifts atoms by up to 0.02 Å, which is averaged out in the structure that is given."]}, "run_times": {"relaxation_and_ground_state": ["The learned potential PET-OMat, first guess at the structure, which DFT may not use (8 atoms): 7 s on 4 vCPUs (AMD EPYC).", "r²SCAN single point, 2 runs (8 atoms, spin-polarised): 47 s (5×5×5 k-mesh) and 97 s (320 k-points, light settings) on 4 vCPUs (AMD EPYC).", "r²SCAN relaxation, 3 runs (spin-polarised): from 17 s (8 atoms, 432 k-points, 7 steps) to 27 s (16 atoms, 200 k-points, 6 steps) on 16 vCPUs (AMD EPYC), summing to 70 s.", "r²SCAN single point, 22 runs (8 atoms): from 8 s (360 k-points, light settings) to 50 s (1,008 k-points, spin-polarised) on 4 vCPUs (AMD EPYC), summing to 9.6 min.", "r²SCAN single point, 13 runs (spin-polarised): from 8 s (16 atoms, 180 k-points, light settings) to 26 s (16 atoms, 504 k-points) on 16 vCPUs (AMD EPYC), summing to 3.6 min.", "r²SCAN single point with band energies (8 atoms, 1,008 k-points, bands at 628 k-points, spin-polarised): 43 s on 16 vCPUs (AMD EPYC).", "Together these used 2.3 vCPU-hours."]}}